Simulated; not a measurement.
{"material": "amorphous SiO₂/largely crystalline HfO₂ with an oxide layer of 50% Al and 50% In", "family": "dipole layers between amorphous silica and largely crystalline hafnia", "design": {"dopant": "Al", "codopant": "In", "share": 50}, "added_cations_1e14_per_cm2": {"Al": 3.63, "In": 3.63}, "method": "Learned potentials made this structure. NEP89 quenched the two films, and PET-MAD relaxed them, and then, with every mass set to 25 u, melted the middle of the stack at 5000 K, held it at 3200 K for 4.5 ps, cooled it to 1400 K in 9 ps and then to 100 K, and relaxed it. r²SCAN at 500 eV (PAW, Γ point, dipole correction) then relaxed it for up to 12 steps, towards 0.12 eV/Å. Atoms tagged 0 stayed where the potentials put them, and those tagged 2 moved as one body. The undoped stacks' and crystalline oxides' values were calculated beforehand in the DFT code, with the same PAW files. A threshold shift is the vacuum step of a blank, which is the same stack with a layer of HfO₂, less this stack's.", "check_against_measurements": "This method missed its check: for six elements, differences between mean shifts were 0.32 V off, where 0.25 was allowed and predicting no change gives 0.44. That supports a large change's direction, and not its size. The other quantities are unchecked. Measured with Al alone, in other stacks: +40 mV for each 10¹⁴/cm² (Suarez-Segovia et al., IEEE Electron Device Letters), and +0.12 V for 0.56 nm of its oxide (Zheng et al., IEEE Transactions on Electron Devices, 2022). No measured shift was compared for In.", "limits": "There is no silicon channel, gate metal or fixed charge, and the layer was put at the interface by hand. The potentials have no explicit long-range electrostatics. PET-MAD's energies favour large dipoles more than r²SCAN's do, so it probably exaggerates differences between layers. The slab's free faces can set its gap. The melt's height is fixed by an assumed volume for each oxide, which the added thickness mostly repeats.", "note": "This is one small glass. Its step scatters from glass to glass by 0.6 to 1.2 V, depending on the layer, so only the mean of many is a prediction. A state's shares are as the DFT code divides it among the atoms, and another division would give other shares.", "zero_of_the_shifts": "The blank only adds HfO₂ to HfO₂, which should shift nothing, yet its vacuum step lies 0.26 ± 0.05 V from that of the stack with no layer, for an unknown cause. So the zero of these shifts is unsure by about that much, and those from the blank were mostly more negative than the measured ones.", "threshold_shift_of_all_cells_V": {"mean": 0.037, "standard_error": 0.075, "cells": 128, "mean_from_the_stack_with_no_layer": 0.302}, "r2SCAN": {"vacuum_step_hafnia_less_silica_eV": -2.236, "slab_gap_eV": 3.065, "highest_filled_state_shares": {"O": 0.96, "Si": 0.04, "Hf": 0.0, "Al": 0.01, "In": 0.0}, "lowest_empty_state_shares": {"O": 0.51, "Si": 0.01, "Hf": 0.06, "Al": 0.04, "In": 0.38}, "threshold_shift_V": 0.414, "largest_force_left_eV_per_angstrom": 0.09, "dopants": {"Al": {"effective_coordination_number": 3.92, "oxygen_bond_angstrom": 1.778, "share_of_its_oxygens_on_Si": 0.47, "share_of_its_oxygens_on_Hf": 0.47}, "In": {"effective_coordination_number": 5.55, "oxygen_bond_angstrom": 2.186, "share_of_its_oxygens_on_Si": 0.24, "share_of_its_oxygens_on_Hf": 0.82}}, "Si_O_Si_bridges": 41, "oxygens_on_one_Si": 14, "O_O_bonds": 0}, "structure_from_the_learned_potentials": {"cell_angstrom": [10.5, 10.5, 29.0], "elements": "O O Si O O O O O O Si Si Si Si O O Si O Si O O O Si Si O O Si O O Si O O O O Si O Si Si O O Si O O O O O O O O Si O O O Si O O O O Si Si Si Si O Si Si O O O O O Si O O Hf O O Hf O Hf Hf O O O Hf Hf O O Hf O Hf O Hf O O O Hf O Hf O O O O O Hf O O O O O O O O O O O O O O O O Hf O O Hf Hf O O O Hf O O Hf Hf O O O Hf O O Hf Hf O Hf Hf Hf O Al Al Al O O In O O O In O In O O O Al In O O", "tags": "11001001010010001110111011101010100111100110100101100101011000010011101021212121212121112222221211111221222211121111211111121122221122221221212211111111111111111111", "positions_angstrom": [[10.482, 0.621, 15.377], [4.32, 8.409, 10.012], [0.344, 5.976, 6.33], [9.718, 9.804, 5.518], [1.374, 4.422, 11.728], [4.152, 6.838, 8.017], [7.251, 0.693, 5.403], [10.026, 6.157, 11.406], [0.529, 8.757, 7.637], [6.44, 0.015, 11.366], [0.458, 9.596, 9.009], [3.5, 6.407, 6.59], [5.933, 6.057, 11.7], [6.832, 5.11, 6.88], [0.654, 3.058, 8.062], [5.507, 4.121, 6.748], [6.815, 10.187, 9.854], [0.308, 10.425, 13.89], [8.227, 5.482, 9.359], [6.113, 8.684, 8.022], [1.772, 2.217, 10.334], [5.156, 4.012, 9.835], [8.575, 5.602, 10.963], [4.323, 5.068, 6.133], [1.932, 0.139, 13.89], [9.349, 0.513, 11.105], [8.344, 4.147, 11.718], [5.189, 3.599, 8.256], [0.523, 2.049, 9.347], [5.562, 2.706, 5.876], [7.449, 6.627, 11.558], [8.28, 10.356, 7.606], [6.89, 2.511, 13.403], [6.818, 10.139, 8.289], [4.544, 0.043, 5.486], [2.457, 3.343, 11.27], [0.983, 5.936, 12.137], [6.275, 9.25, 12.38], [9.711, 1.914, 10.318], [5.759, 1.071, 6.04], [3.595, 9.379, 7.637], [4.942, 7.009, 12.518], [6.209, 3.077, 10.683], [9.48, 6.137, 7.26], [2.057, 6.962, 11.601], [8.721, 3.647, 7.61], [3.735, 7.748, 5.628], [1.652, 9.161, 9.977], [0.486, 8.895, 6.003], [10.245, 0.414, 12.484], [9.653, 9.742, 10.102], [1.92, 6.02, 6.808], [4.563, 8.34, 8.441], [6.517, 1.3, 15.868], [1.916, 9.595, 5.558], [5.512, 5.569, 10.201], [0.292, 7.362, 5.434], [4.972, 8.527, 13.02], [6.892, 3.519, 12.114], [8.717, 0.44, 6.134], [3.476, 9.358, 6.008], [0.119, 4.393, 5.851], [10.071, 3.192, 6.845], [5.843, 2.135, 14.589], [9.642, 1.796, 6.133], [0.574, 0.648, 8.633], [3.569, 9.164, 12.394], [0.945, 6.004, 13.815], [3.649, 3.899, 10.37], [8.234, 5.179, 7.747], [7.873, 0.695, 11.757], [5.866, 0.78, 7.636], [6.668, 5.871, 22.071], [3.103, 3.081, 19.634], [4.919, 6.985, 21.78], [4.877, 4.398, 19.437], [6.667, 4.498, 23.543], [3.207, 1.715, 18.084], [1.42, 3.208, 23.171], [4.948, 0.817, 14.135], [3.17, 4.499, 23.542], [10.162, 3.059, 19.375], [8.419, 8.458, 23.166], [5.229, 10.123, 16.017], [1.422, 9.713, 21.584], [9.887, 3.804, 15.871], [10.081, 6.739, 18.071], [6.728, 0.392, 19.952], [3.168, 5.871, 22.068], [3.168, 9.748, 23.543], [10.169, 0.625, 22.067], [10.169, 4.501, 23.543], [3.169, 2.058, 23.597], [6.669, 7.308, 23.596], [1.562, 9.65, 19.503], [1.42, 4.462, 21.587], [3.551, 0.753, 12.758], [10.109, 5.615, 19.909], [3.079, 5.668, 19.793], [5.051, 0.82, 11.445], [0.129, 8.838, 14.218], [8.417, 4.463, 21.588], [8.419, 3.207, 23.17], [6.585, 8.329, 19.813], [10.169, 2.06, 23.595], [3.168, 7.307, 23.593], [4.919, 1.736, 21.78], [10.169, 7.31, 23.594], [8.565, 0.549, 17.942], [3.446, 0.412, 16.316], [8.341, 5.574, 17.935], [8.417, 9.712, 21.583], [8.613, 8.112, 18.295], [6.592, 3.192, 19.624], [5.963, 4.738, 12.645], [3.217, 0.397, 19.876], [8.418, 6.987, 21.779], [1.625, 2.894, 17.357], [6.643, 4.966, 16.088], [5.049, 9.604, 19.424], [5.793, 8.72, 17.422], [1.399, 0.382, 17.928], [8.407, 4.159, 19.494], [6.668, 0.622, 22.07], [1.022, 7.95, 18.681], [5.051, 0.629, 18.057], [10.168, 9.751, 23.536], [1.42, 8.458, 23.167], [4.918, 9.709, 21.586], [1.42, 1.739, 21.78], [8.378, 9.764, 19.45], [1.356, 4.139, 19.464], [4.92, 4.46, 21.585], [6.67, 2.058, 23.596], [6.67, 9.749, 23.542], [4.919, 8.455, 23.169], [10.103, 6.574, 16.098], [8.419, 1.738, 21.779], [3.168, 0.622, 22.071], [2.925, 6.755, 17.867], [1.418, 6.988, 21.778], [6.731, 7.044, 18.31], [10.168, 5.873, 22.071], [4.92, 3.207, 23.169], [6.658, 5.671, 19.906], [4.918, 4.487, 16.243], [2.831, 8.33, 10.909], [0.655, 7.348, 14.93], [4.978, 8.709, 14.629], [2.005, 7.849, 16.111], [10.086, 1.903, 17.187], [4.916, 6.014, 17.999], [8.248, 3.126, 17.582], [4.695, 3.3, 17.67], [6.783, 1.766, 18.057], [4.824, 3.273, 14.99], [1.319, 4.545, 15.863], [1.278, 5.466, 17.895], [10.217, 10.41, 19.995], [2.975, 2.592, 12.585], [8.283, 4.49, 16.427], [1.7, 9.911, 16.036], [3.262, 5.32, 16.215], [3.436, 8.479, 18.904]]}, "structure_after_r2SCAN": {"cell_angstrom": [10.5, 10.5, 29.0], "elements": "O O Si O O O O O O Si Si Si Si O O Si O Si O O O Si Si O O Si O O Si O O O O Si O Si Si O O Si O O O O O O O O Si O O O Si O O O O Si Si Si Si O Si Si O O O O O Si O O Hf O O Hf O Hf Hf O O O Hf Hf O O Hf O Hf O Hf O O O Hf O Hf O O O O O Hf O O O O O O O O O O O O O O O O Hf O O Hf Hf O O O Hf O O Hf Hf O O O Hf O O Hf Hf O Hf Hf Hf O Al Al Al O O In O O O In O In O O O Al In O O", "tags": "11001001010010001110111011101010100111100110100101100101011000010011101021212121212121112222221211111221222211121111211111121122221122221221212211111111111111111111", "positions_angstrom": [[10.415, 0.749, 15.221], [4.333, 8.436, 10.009], [0.344, 5.976, 6.33], [9.718, 9.804, 5.518], [1.271, 4.464, 11.626], [4.152, 6.838, 8.017], [7.251, 0.693, 5.403], [10.014, 6.303, 11.348], [0.529, 8.757, 7.637], [6.414, 0.089, 11.315], [0.458, 9.596, 9.009], [3.5, 6.407, 6.59], [5.917, 6.189, 11.625], [6.832, 5.11, 6.88], [0.654, 3.058, 8.062], [5.507, 4.121, 6.748], [6.836, 10.169, 9.848], [0.277, 10.58, 13.748], [8.209, 5.54, 9.336], [6.113, 8.684, 8.022], [1.744, 2.216, 10.361], [5.11, 4.1, 9.798], [8.563, 5.735, 10.914], [4.323, 5.068, 6.133], [1.904, 0.326, 13.765], [9.296, 0.576, 11.014], [8.354, 4.292, 11.68], [5.189, 3.599, 8.256], [0.514, 2.054, 9.328], [5.562, 2.706, 5.876], [7.429, 6.771, 11.477], [8.28, 10.356, 7.606], [6.916, 2.629, 13.292], [6.818, 10.139, 8.289], [4.544, 0.043, 5.486], [2.415, 3.433, 11.199], [0.969, 5.997, 12.032], [6.21, 9.378, 12.38], [9.642, 1.966, 10.207], [5.759, 1.071, 6.04], [3.595, 9.379, 7.637], [4.911, 7.118, 12.45], [6.169, 3.193, 10.665], [9.48, 6.137, 7.26], [2.11, 6.942, 11.504], [8.721, 3.647, 7.61], [3.735, 7.748, 5.628], [1.641, 9.184, 9.988], [0.486, 8.895, 6.003], [10.236, 0.584, 12.354], [9.634, 9.763, 10.079], [1.92, 6.02, 6.808], [4.563, 8.34, 8.441], [6.514, 1.43, 15.677], [1.916, 9.595, 5.558], [5.473, 5.656, 10.153], [0.292, 7.362, 5.434], [4.9, 8.629, 12.963], [6.897, 3.67, 12.047], [8.717, 0.44, 6.134], [3.476, 9.358, 6.008], [0.119, 4.393, 5.851], [10.071, 3.192, 6.845], [5.822, 2.263, 14.422], [9.642, 1.796, 6.133], [0.574, 0.648, 8.633], [3.503, 9.255, 12.334], [0.959, 6.094, 13.711], [3.575, 4.005, 10.267], [8.234, 5.179, 7.747], [7.841, 0.764, 11.711], [5.866, 0.78, 7.636], [6.685, 5.996, 21.818], [3.123, 3.241, 19.4], [4.936, 7.11, 21.526], [4.903, 4.562, 19.19], [6.683, 4.623, 23.29], [3.225, 1.881, 17.852], [1.437, 3.332, 22.918], [4.904, 0.96, 13.96], [3.186, 4.623, 23.288], [10.186, 3.22, 19.058], [8.436, 8.583, 22.913], [5.23, 10.279, 15.834], [1.438, 9.838, 21.331], [9.916, 3.986, 15.661], [10.104, 6.907, 17.851], [6.739, 0.539, 19.71], [3.184, 5.996, 21.815], [3.185, 9.873, 23.29], [10.186, 0.75, 21.814], [10.186, 4.626, 23.29], [3.186, 2.182, 23.344], [6.686, 7.432, 23.342], [1.574, 9.814, 19.251], [1.437, 4.587, 21.334], [3.508, 0.88, 12.575], [10.14, 5.749, 19.666], [3.082, 5.82, 19.54], [5.02, 0.893, 11.295], [0.132, 8.981, 14.025], [8.434, 4.588, 21.335], [8.436, 3.332, 22.917], [6.588, 8.465, 19.596], [10.186, 2.184, 23.342], [3.185, 7.432, 23.34], [4.936, 1.861, 21.527], [10.186, 7.435, 23.341], [8.578, 0.736, 17.717], [3.443, 0.547, 16.137], [8.37, 5.74, 17.717], [8.434, 9.837, 21.33], [8.641, 8.279, 18.076], [6.61, 3.347, 19.401], [5.985, 4.89, 12.593], [3.232, 0.544, 19.641], [8.435, 7.112, 21.526], [1.679, 3.069, 17.106], [6.668, 5.191, 15.862], [5.065, 9.748, 19.18], [5.862, 8.907, 17.224], [1.385, 0.565, 17.704], [8.42, 4.314, 19.239], [6.685, 0.747, 21.817], [1.043, 8.078, 18.521], [5.063, 0.804, 17.843], [10.185, 9.876, 23.283], [1.437, 8.582, 22.914], [4.935, 9.834, 21.332], [1.437, 1.864, 21.527], [8.4, 9.935, 19.193], [1.383, 4.303, 19.194], [4.937, 4.585, 21.332], [6.686, 2.182, 23.343], [6.686, 9.873, 23.288], [4.936, 8.58, 22.916], [10.01, 6.763, 15.887], [8.435, 1.863, 21.526], [3.185, 0.747, 21.818], [2.941, 6.914, 17.606], [1.435, 7.112, 21.525], [6.766, 7.205, 18.081], [10.185, 5.998, 21.818], [4.937, 3.331, 22.916], [6.69, 5.818, 19.667], [4.958, 4.681, 16.016], [2.836, 8.358, 10.874], [0.609, 7.493, 14.754], [4.869, 8.797, 14.565], [1.951, 7.984, 15.928], [10.093, 2.101, 16.943], [4.946, 6.187, 17.78], [8.223, 3.32, 17.324], [4.736, 3.472, 17.442], [6.793, 1.936, 17.824], [4.83, 3.418, 14.817], [1.369, 4.688, 15.592], [1.289, 5.622, 17.611], [10.228, 10.572, 19.752], [3.011, 2.758, 12.526], [8.315, 4.699, 16.181], [1.699, 10.054, 15.845], [3.309, 5.507, 15.984], [3.444, 8.684, 18.572]]}, "run_times": ["melt and quench of 2 cells with the learned potential PET-MAD, 64 runs (164 atoms): 1,983 to 5,738 s each on 4 vCPUs (AMD EPYC, Intel Xeon).", "r²SCAN relaxation, 128 runs (164 atoms): 97 to 1,461 s each on 16 vCPUs (AMD EPYC, Intel Xeon).", "HSE06 single point, 4 runs (164 atoms): 412 to 609 s each on 16 vCPUs (AMD EPYC)."]}